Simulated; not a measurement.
{"series": "The Σ3 (55-1)/(117)[1-10] asymmetric tilt boundary in fcc crystals", "what_changes": "the crystal", "about": "These values are gathered from the members' own records, and the series may have further members that aren't given here. A pair of members is compared in the methods that have both. The methods disagree on it if two put it in opposite orders, each by more than any stated margin, and it's otherwise too close to tell if one is within that margin. Signs are counted likewise. A percentage is null where the mean size is within the margin. Agreement between methods doesn't show that they're right.", "quantities": [{"quantity": "the boundary's energy, in J/m²", "methods_and_checks": [{"for": ["Ag", "Al", "Au", "Cu", "Ir", "Rh"], "about": "DFT at 0 K in the DFT code, on the lowest form that a search with potentials found, but for any that was set aside. r²SCAN relaxed it, and PBEsol and RPBE are single points, scaled to their own bulk volumes. The parted faces keep the boundary's repeat, with no larger reconstruction, and may keep part of the boundary. This sort missed its lab check, of clean boundaries in metals. The median of three of our higher-energy boundaries stood for a polycrystal. The energies were measured hot, and ours are at 0 K. Works of separation are unchecked."}, {"for": ["Co", "Ni", "Pd", "Pt"], "about": "DFT at 0 K in the DFT code, on the lowest form that a search with potentials found, but for any that was set aside. The parted faces keep the boundary's repeat, with no larger reconstruction, and may keep part of the boundary. This sort missed its lab check, of clean boundaries in metals. The median of three of our higher-energy boundaries stood for a polycrystal. The energies were measured hot, and ours are at 0 K. Works of separation are unchecked."}], "members": [{"member": "Ag", "note": "Few or none of the search's random starts led straight to this form, so a lower one may well exist.", "r²SCAN": 0.319, "PBEsol": 0.377, "RPBE": 0.255}, {"member": "Al", "r²SCAN": 0.411, "PBEsol": 0.333, "RPBE": 0.298}, {"member": "Au", "r²SCAN": 0.226, "PBEsol": 0.31, "RPBE": 0.188}, {"member": "Co"}, {"member": "Cu", "r²SCAN": 0.557, "PBEsol": 0.574, "RPBE": 0.45}, {"member": "Ir", "r²SCAN": 1.254, "PBEsol": 1.346, "RPBE": 1.14}, {"member": "Ni"}, {"member": "Pd"}, {"member": "Pt"}, {"member": "Rh", "r²SCAN": 1.04, "PBEsol": 1.128, "RPBE": 0.925}]}, {"quantity": "the work of separation, in J/m²", "methods_and_checks": [{"for": ["Ag", "Al", "Au", "Cu", "Ir", "Rh"], "about": "DFT at 0 K in the DFT code, on the lowest form that a search with potentials found, but for any that was set aside. r²SCAN relaxed it, and PBEsol and RPBE are single points, scaled to their own bulk volumes. The parted faces keep the boundary's repeat, with no larger reconstruction, and may keep part of the boundary. This sort missed its lab check, of clean boundaries in metals. The median of three of our higher-energy boundaries stood for a polycrystal. The energies were measured hot, and ours are at 0 K. Works of separation are unchecked."}, {"for": ["Co", "Ni", "Pd", "Pt"], "about": "DFT at 0 K in the DFT code, on the lowest form that a search with potentials found, but for any that was set aside. The parted faces keep the boundary's repeat, with no larger reconstruction, and may keep part of the boundary. This sort missed its lab check, of clean boundaries in metals. The median of three of our higher-energy boundaries stood for a polycrystal. The energies were measured hot, and ours are at 0 K. Works of separation are unchecked."}], "members": [{"member": "Ag", "note": "Few or none of the search's random starts led straight to this form, so a lower one may well exist.", "r²SCAN": 1.81, "PBEsol": 1.98, "RPBE": 1.06}, {"member": "Al", "r²SCAN": 1.84, "PBEsol": 1.98, "RPBE": 1.52}, {"member": "Au", "r²SCAN": 1.81, "PBEsol": 2.04, "RPBE": 1.06}, {"member": "Co"}, {"member": "Cu", "r²SCAN": 3.1, "PBEsol": 3.26, "RPBE": 2.19}, {"member": "Ir", "r²SCAN": 5.01, "PBEsol": 5.35, "RPBE": 4.11}, {"member": "Ni"}, {"member": "Pd"}, {"member": "Pt"}, {"member": "Rh", "r²SCAN": 4.31, "PBEsol": 4.68, "RPBE": 3.42}]}, {"quantity": "the excess volume, in Å³/Å²", "methods_and_checks": [{"for": ["Ag", "Al", "Au", "Cu", "Ir", "Rh"], "about": "DFT at 0 K in the DFT code, on the lowest form that a search with potentials found, but for any that was set aside. r²SCAN relaxed it, and PBEsol and RPBE are single points, scaled to their own bulk volumes. The parted faces keep the boundary's repeat, with no larger reconstruction, and may keep part of the boundary. This sort missed its lab check, of clean boundaries in metals. The median of three of our higher-energy boundaries stood for a polycrystal. The energies were measured hot, and ours are at 0 K. Works of separation are unchecked."}, {"for": ["Co", "Ni", "Pd", "Pt"], "about": "DFT at 0 K in the DFT code, on the lowest form that a search with potentials found, but for any that was set aside. The parted faces keep the boundary's repeat, with no larger reconstruction, and may keep part of the boundary. This sort missed its lab check, of clean boundaries in metals. The median of three of our higher-energy boundaries stood for a polycrystal. The energies were measured hot, and ours are at 0 K. Works of separation are unchecked."}], "members": [{"member": "Ag", "note": "Few or none of the search's random starts led straight to this form, so a lower one may well exist.", "r²SCAN": 0.18}, {"member": "Al", "r²SCAN": 0.24}, {"member": "Au", "r²SCAN": 0.2}, {"member": "Co"}, {"member": "Cu", "r²SCAN": 0.14}, {"member": "Ir", "r²SCAN": 0.24}, {"member": "Ni"}, {"member": "Pd"}, {"member": "Pt"}, {"member": "Rh", "r²SCAN": 0.2}]}]}